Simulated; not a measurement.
{"series": "Ge on In in InAlP₂", "what_changes": "the dopant's concentration, and with it the shape of its ordered array", "about": "These values are gathered from the members' own records, and the series may have further members that aren't given here. A pair of members is compared in the methods that have both. The methods disagree on it if two put it in opposite orders, each by more than any stated margin, and it's otherwise too close to tell if one is within that margin. Signs are counted likewise. A percentage is null where the mean size is within the margin. Agreement between methods doesn't show that they're right.", "quantities": [{"quantity": "free electrons for each dopant, with holes negative", "methods_and_checks": ["Plane-wave PAW calculations in VASP 6.6.1 (our patched build) of ordered supercells with the undoped lattice, on r²SCAN's structures (with rVV10 in a layered host), with no spin–orbit coupling. Our own script unfolds their bands onto the host's."], "members": [{"member": "3.12% of the In sites (3.4×10²⁰ cm⁻³)", "note": "In r²SCAN, TASK and LAK it has a moment. In TASK a band edge isn't well defined. In LAK other states lie between the host's edges, so the cell's own gap is narrower. In TASK the conduction edge is another state than in the other methods.", "r²SCAN": 0.0, "TASK": 0.0, "LAK": 0.0}, {"member": "6.25% of the In sites (6.8×10²⁰ cm⁻³)", "note": "In r²SCAN, TASK and LAK it has a moment. In TASK its carriers are neither clearly free nor clearly bound. In TASK a band edge isn't well defined. In r²SCAN and LAK other states lie between the host's edges, so the cell's own gap is narrower. In TASK the conduction edge is another state than in the other methods.", "r²SCAN": 0.0, "LAK": 0.0}, {"member": "12.5% of the In sites (1.4×10²¹ cm⁻³)", "note": "In HSE06, r²SCAN, TASK and LAK it has a moment. In TASK its carriers are neither clearly free nor clearly bound. In TASK a band edge isn't well defined. In HSE06 and LAK other states lie between the host's edges, so the cell's own gap is narrower. In TASK the conduction edge is another state than in the other methods.", "HSE06": 0.0, "r²SCAN": 0.0, "LAK": 0.0}], "agreement": {"margin": 0.15, "all methods": {"on_each_member's_sign": {"agree": 0, "disagree": 0, "too_close_to_tell": 3}, "on_each_pair's_order": {"agree": 0, "disagree": 0, "too_close_to_tell": 3}}, "LAK against r²SCAN": {"on_each_member's_sign": {"agree": 0, "disagree": 0, "too_close_to_tell": 3}, "on_each_pair's_order": {"agree": 0, "disagree": 0, "too_close_to_tell": 3}, "mean_difference": 0.0, "mean_absolute_difference_as_percent_of_the_mean_size": null, "mean_absolute_difference_in_changes_between_members_as_percent_of_their_mean_size": null}}}, {"quantity": "the gap between the cell's own filled and empty bands, at the undoped lattice, in eV", "methods_and_checks": ["Plane-wave PAW calculations in VASP 6.6.1 (our patched build) of ordered supercells with the undoped lattice, on r²SCAN's structures (with rVV10 in a layered host), with no spin–orbit coupling. Our own script unfolds their bands onto the host's. It's over the k-points that were run, and counts the dopant's own bands. It's negative where they overlap, and isn't given where the carriers are clearly free or a band is partly filled. "], "members": [{"member": "3.12% of the In sites (3.4×10²⁰ cm⁻³)", "note": "In r²SCAN, TASK and LAK it has a moment. In TASK a band edge isn't well defined. In LAK other states lie between the host's edges, so the cell's own gap is narrower. In TASK the conduction edge is another state than in the other methods.", "TASK": 0.004, "LAK": 0.063}, {"member": "6.25% of the In sites (6.8×10²⁰ cm⁻³)", "note": "In r²SCAN, TASK and LAK it has a moment. In TASK its carriers are neither clearly free nor clearly bound. In TASK a band edge isn't well defined. In r²SCAN and LAK other states lie between the host's edges, so the cell's own gap is narrower. In TASK the conduction edge is another state than in the other methods.", "r²SCAN": 0.011, "TASK": 0.097, "LAK": 0.185}, {"member": "12.5% of the In sites (1.4×10²¹ cm⁻³)", "note": "In HSE06, r²SCAN, TASK and LAK it has a moment. In TASK its carriers are neither clearly free nor clearly bound. In TASK a band edge isn't well defined. In HSE06 and LAK other states lie between the host's edges, so the cell's own gap is narrower. In TASK the conduction edge is another state than in the other methods.", "HSE06": -0.012, "TASK": -0.18, "LAK": -0.122}], "agreement": {"margin": 0.01, "all methods": {"on_each_member's_sign": {"agree": 2, "disagree": 0, "too_close_to_tell": 1}, "on_each_pair's_order": {"agree": 3, "disagree": 0}}, "LAK against TASK": {"on_each_member's_sign": {"agree": 2, "disagree": 0, "too_close_to_tell": 1}, "on_each_pair's_order": {"agree": 3, "disagree": 0}, "mean_difference": 0.0683, "mean_absolute_difference_as_percent_of_the_mean_size": 73.0, "mean_absolute_difference_in_changes_between_members_as_percent_of_their_mean_size": 10.8}}}, {"quantity": "the change in the gap between the host's band edges, at the undoped lattice, in eV", "methods_and_checks": ["Plane-wave PAW calculations in VASP 6.6.1 (our patched build) of ordered supercells with the undoped lattice, on r²SCAN's structures (with rVV10 in a layered host), with no spin–orbit coupling. Our own script unfolds their bands onto the host's. None of these functionals has the carriers' dynamical screening, which narrows a real doped crystal's gap, and only the hybrid has part of their exchange. The gap's narrowing by carriers missed our check: for Si in β-Ga₂O₃ and Zn in GaAs, HSE06 gave only about 12% of that inferred from measurements, and the meta-GGAs about 5%. For 11 isovalent dopants in tetrahedral hosts and In₂O₃, HSE06's change of gap, with the lattice free, always had the measured sign, and a median error of 0.02 eV, or 18% (15 to 34% in the meta-GGAs). It missed our check on the differences between one host's dopants. The array's shape matters. For 147 dopants in two shapes of cell, scaled to one concentration, r²SCAN's change of gap differed by a median of 0.012 eV (28% of it), and for one in ten by over 0.04 eV, or more than its own size. The edges are the host's own, at Γ and at M, and each is the mean of any states that the dopant splits, at one k-point of the cell. Its own states, a split-off one or another valley may lie further into the gap."], "members": [{"member": "3.12% of the In sites (3.4×10²⁰ cm⁻³)", "note": "In r²SCAN, TASK and LAK it has a moment. In TASK a band edge isn't well defined. In LAK other states lie between the host's edges, so the cell's own gap is narrower. In TASK the conduction edge is another state than in the other methods.", "r²SCAN": -0.019, "LAK": -0.021}, {"member": "6.25% of the In sites (6.8×10²⁰ cm⁻³)", "note": "In r²SCAN, TASK and LAK it has a moment. In TASK its carriers are neither clearly free nor clearly bound. In TASK a band edge isn't well defined. In r²SCAN and LAK other states lie between the host's edges, so the cell's own gap is narrower. In TASK the conduction edge is another state than in the other methods.", "r²SCAN": -0.021, "LAK": -0.026}, {"member": "12.5% of the In sites (1.4×10²¹ cm⁻³)", "note": "In HSE06, r²SCAN, TASK and LAK it has a moment. In TASK its carriers are neither clearly free nor clearly bound. In TASK a band edge isn't well defined. In HSE06 and LAK other states lie between the host's edges, so the cell's own gap is narrower. In TASK the conduction edge is another state than in the other methods.", "HSE06": -0.037, "r²SCAN": -0.043, "LAK": -0.05}], "agreement": {"margin": 0.01, "all methods": {"on_each_member's_sign": {"agree": 3, "disagree": 0}, "on_each_pair's_order": {"agree": 2, "disagree": 0, "too_close_to_tell": 1}}, "LAK against r²SCAN": {"on_each_member's_sign": {"agree": 3, "disagree": 0}, "on_each_pair's_order": {"agree": 2, "disagree": 0, "too_close_to_tell": 1}, "mean_difference": -0.00467, "mean_absolute_difference_as_percent_of_the_mean_size": 16.9, "mean_absolute_difference_in_changes_between_members_as_percent_of_their_mean_size": 20.8}}}, {"quantity": "the change in the gap once the lattice is free, in eV", "methods_and_checks": ["Plane-wave PAW calculations in VASP 6.6.1 (our patched build) of ordered supercells with the undoped lattice, on r²SCAN's structures (with rVV10 in a layered host), with no spin–orbit coupling. Our own script unfolds their bands onto the host's. None of these functionals has the carriers' dynamical screening, which narrows a real doped crystal's gap, and only the hybrid has part of their exchange. The gap's narrowing by carriers missed our check: for Si in β-Ga₂O₃ and Zn in GaAs, HSE06 gave only about 12% of that inferred from measurements, and the meta-GGAs about 5%. For 11 isovalent dopants in tetrahedral hosts and In₂O₃, HSE06's change of gap, with the lattice free, always had the measured sign, and a median error of 0.02 eV, or 18% (15 to 34% in the meta-GGAs). It missed our check on the differences between one host's dopants. The array's shape matters. For 147 dopants in two shapes of cell, scaled to one concentration, r²SCAN's change of gap differed by a median of 0.012 eV (28% of it), and for one in ten by over 0.04 eV, or more than its own size. The edges are the host's own, at Γ and at M, and each is the mean of any states that the dopant splits, at one k-point of the cell. Its own states, a split-off one or another valley may lie further into the gap. To that is added the undoped host's change of gap, in r²SCAN, under the strain that would free the doped cell."], "members": [{"member": "3.12% of the In sites (3.4×10²⁰ cm⁻³)", "note": "In r²SCAN, TASK and LAK it has a moment. In TASK a band edge isn't well defined. In LAK other states lie between the host's edges, so the cell's own gap is narrower. In TASK the conduction edge is another state than in the other methods.", "r²SCAN": -0.025, "LAK": -0.028}, {"member": "6.25% of the In sites (6.8×10²⁰ cm⁻³)", "note": "In r²SCAN, TASK and LAK it has a moment. In TASK its carriers are neither clearly free nor clearly bound. In TASK a band edge isn't well defined. In r²SCAN and LAK other states lie between the host's edges, so the cell's own gap is narrower. In TASK the conduction edge is another state than in the other methods.", "r²SCAN": -0.033, "LAK": -0.038}, {"member": "12.5% of the In sites (1.4×10²¹ cm⁻³)", "note": "In HSE06, r²SCAN, TASK and LAK it has a moment. In TASK its carriers are neither clearly free nor clearly bound. In TASK a band edge isn't well defined. In HSE06 and LAK other states lie between the host's edges, so the cell's own gap is narrower. In TASK the conduction edge is another state than in the other methods.", "HSE06": -0.063, "r²SCAN": -0.069, "LAK": -0.076}], "agreement": {"margin": 0.01, "all methods": {"on_each_member's_sign": {"agree": 3, "disagree": 0}, "on_each_pair's_order": {"agree": 2, "disagree": 0, "too_close_to_tell": 1}}, "LAK against r²SCAN": {"on_each_member's_sign": {"agree": 3, "disagree": 0}, "on_each_pair's_order": {"agree": 2, "disagree": 0, "too_close_to_tell": 1}, "mean_difference": -0.005, "mean_absolute_difference_as_percent_of_the_mean_size": 11.8, "mean_absolute_difference_in_changes_between_members_as_percent_of_their_mean_size": 9.1}}}, {"quantity": "the lattice's mean linear strain over the dopants' density, in Å³", "methods_and_checks": ["r²SCAN in VASP 6.6.1 (our patched build): the stress of an ordered supercell, relaxed at the undoped lattice, over the host's stiffness. Against measured lattices, for 17 dopants in Si, Ge, diamond, GaAs, GaSb and two oxides, the median error in the strain over the dopants' density was 0.25 Å³, or 9%, with every sign right, which passed our check. In those oxides, Nb's in SrTiO₃ was 1% too large, and Sn's in In₂O₃ 37% too small. It has no layered host."], "members": [{"member": "3.12% of the In sites (3.4×10²⁰ cm⁻³)", "note": "In r²SCAN, TASK and LAK it has a moment. In TASK a band edge isn't well defined. In LAK other states lie between the host's edges, so the cell's own gap is narrower. In TASK the conduction edge is another state than in the other methods.", "r²SCAN": -2.01}, {"member": "6.25% of the In sites (6.8×10²⁰ cm⁻³)", "note": "In r²SCAN, TASK and LAK it has a moment. In TASK its carriers are neither clearly free nor clearly bound. In TASK a band edge isn't well defined. In r²SCAN and LAK other states lie between the host's edges, so the cell's own gap is narrower. In TASK the conduction edge is another state than in the other methods.", "r²SCAN": -1.96}, {"member": "12.5% of the In sites (1.4×10²¹ cm⁻³)", "note": "In HSE06, r²SCAN, TASK and LAK it has a moment. In TASK its carriers are neither clearly free nor clearly bound. In TASK a band edge isn't well defined. In HSE06 and LAK other states lie between the host's edges, so the cell's own gap is narrower. In TASK the conduction edge is another state than in the other methods.", "r²SCAN": -1.98}]}]}